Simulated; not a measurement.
{"material": "amorphous TiO₂", "defect": "Bi in place of Ti", "method": "These results are calculated by density functional theory, in the hybrid HSE06 unless a key names another functional. The film is modelled by 6 periodic cells, with no surface, which were chosen from 8 for a low energy and a wide gap. First the learned potential PET-MAD-S 1.6 quenched them from the melt at about 50 K/ps, with springs to keep hot anions from pairing. r²SCAN then aged each by keeping whichever of over 100 local disturbances lowered it, and r²SCAN+rVV10 relaxed it to zero stress. Plain r²SCAN then relaxed its atoms once more. Each site is a random Ti atom of a cell. The film only relaxes about the defect, and isn't melted or annealed with it, so an impurity that was there during growth may be bonded otherwise. Our plane-wave PAW DFT code relaxed each charge at fixed volume and spin, first in r²SCAN (500 eV) from distorted starts and from the neighbouring charges' structures, and then in HSE06 (450 eV) from the best of those, at Γ. Spin–orbit coupling and zero-point motion are left out. Charged cells have Kumagai and Oba's correction, and vertical levels that of Gake et al., both in our own code, with the film's dielectric constants from perturbation theory in r²SCAN, at Γ in one to three of its cells.", "known_error": "In our tests, mostly on vacancies, H and main-group guests in oxides and nitrides, a site's thermodynamic level in HSE06 moved by 0.05 eV in VASP at the same structures (root mean square), by 0.2 in a cell four times as large, and by 0.2 with 60% more starts, which moved a mean of six sites by 0.1. Most hardly moved, and a few by 1 eV or more. Those starts moved HSE06's vertical levels by 0.4 eV, and formation energies in both HSE06 and r²SCAN by 0.2, apart from two sites in Si₃N₄. Where we compared them, HSE06's gaps of such cells lay from about 1.5 eV under measured ones (SiO₂ and AlN) to about 1 over (Nb₂O₅), so whether a level near an edge is in a real film's gap isn't settled.", "check_against_measurements": "In HSE06, eleven vertical levels in amorphous oxides were 0.9 eV from measured absorption, photoemission and detrapping energies (root mean square), which misses our bar of 0.6, though an absorption also has the attraction that these leave out. The error in a change was 1.2 eV, against 2.1 for predicting none. HSE06's thermodynamic levels in two silicate glasses failed against redox potentials in melts: under 80% of pairs were in order, and changes were worse than predicting none. A melt compensates each charge and these cells don't, and the errors follow the defect's charge, by about 1 eV for each unit.", "definitions": "A level is the Fermi level at which two relaxed charges are equal in energy, whatever barrier lies between them. A vertical level keeps the atoms of its first charge, and has no attraction between electron and hole. Each method's edges are its own highest filled and lowest empty levels of the same cell with nothing added. They can be tail states, and they and the film's own traps can lie on the miscoordinated atoms that a fast quench leaves. U is the level at which a charge gains an electron less that at which it loses one. It is given only at sites where every carrier is on or beside the defect, and the spin on the Bi changes in both steps with no bond between anions made or broken, so its mean needn't be the difference of the mean levels. A carrier counts as spread if under about half of it lies in a sphere of 15 atoms' volume. So small a cell can't hold a shallow, hydrogen-like state. A state with no unpaired electron is spin-restricted. Each method has its own state of each charge, which is the lowest that it found, except that one with a spread carrier has to be 0.7 eV lower to count, and one with a carrier trapped elsewhere 0.5 eV. Charges that weren't tried can be lower, as the film itself can trap further carriers. A bond is any contact within 0.45 Å of the covalent radii's sum that no third atom bridges at over 80°. Formation energies have the Fermi level at the method's own valence edge, and exchange atoms with rhombohedral Bi and ω-Ti. They leave out what the glass itself gained, where undoing the defect shows a gain. If the Bi held all the change, its formal valence would be the charge plus 4. An atom's spin or share is that in its Voronoi cell.", "charges_tried": ["+1", "0", "−1", "−2"], "site": "4 of 6", "place_angstrom": [5.87, 6.61, 8.03], "bonds_of_the_Ti_that_was_there_in_r2scan": "O at 1.88, O at 1.94, O at 1.94, O at 2.05, O at 2.13, O at 2.19, O at 2.31 Å", "the_host_cells_atoms_by_number_of_bonds_in_r2scan": {"O": {"2": 16, "3": 46, "4": 10}, "Ti": {"4": 2, "5": 7, "6": 22, "7": 5}}, "structure_before_relaxing_made_from_the_r2scan_host": {"lattice_angstrom": [[10.589, 0.21, 0.247], [0.209, 10.843, 0.093], [0.248, 0.098, 10.787]], "positions_angstrom": {"O1": [4.36, 4.48, 0.69], "O2": [4.4, 3.55, 3.91], "O3": [6.6, 5.68, 9.8], "O4": [8.26, 1.69, 6.59], "O5": [0.23, 1.23, 9.55], "O6": [7.53, 3.65, 0.26], "O7": [5.27, 7.75, 9.95], "O8": [6.3, 8.4, 4.4], "O9": [2.71, 1.0, 9.96], "O10": [9.65, 1.86, 1.42], "O11": [5.15, 6.38, 3.42], "O12": [9.17, 4.1, 5.79], "O13": [9.73, 1.47, 4.36], "O14": [2.16, 7.64, 7.29], "O15": [6.7, 1.44, 4.33], "O16": [5.92, 8.26, 1.43], "O17": [1.65, 4.91, 0.65], "O18": [1.21, 3.0, 5.16], "O19": [9.97, 8.36, 7.82], "O20": [5.02, 11.01, 8.32], "O21": [1.53, 2.36, 2.55], "O22": [9.52, 4.67, 0.93], "O23": [6.15, 6.33, 6.13], "O24": [5.36, 10.74, 5.59], "O25": [3.48, 8.51, 4.7], "O26": [8.58, 3.46, 3.26], "O27": [1.55, 10.95, 1.4], "O28": [8.72, 2.81, 9.04], "O29": [8.7, 8.13, 2.75], "O30": [2.65, 4.91, 3.05], "O31": [4.94, 8.17, 7.07], "O32": [1.84, 6.01, 9.26], "O33": [10.25, 10.26, 3.14], "O34": [4.23, 5.68, 8.46], "O35": [10.91, 2.48, 7.53], "O36": [5.1, 2.55, 6.89], "O37": [10.17, 9.68, 0.49], "O38": [9.34, 7.13, 9.93], "O39": [0.26, 6.91, 0.8], "O40": [6.67, 3.71, 5.25], "O41": [6.74, 1.2, 0.63], "O42": [2.88, 9.31, 10.65], "O43": [2.73, 1.71, 7.47], "O44": [11.11, 8.79, 5.41], "O45": [5.82, 2.89, 9.52], "O46": [7.45, 5.16, 7.65], "O47": [3.3, 1.69, 4.91], "O48": [8.9, 10.67, 8.82], "O49": [8.42, 9.99, 5.31], "O50": [7.3, 6.3, 1.31], "O51": [4.2, 1.84, 1.37], "O52": [4.95, 10.31, 0.23], "O53": [2.67, 10.22, 6.71], "O54": [0.58, 3.67, 9.79], "O55": [10.02, 5.3, 8.28], "O56": [1.89, 4.13, 7.5], "O57": [6.98, 10.3, 2.7], "O58": [10.8, 6.26, 3.55], "O59": [3.26, 3.32, 9.47], "O60": [7.68, 5.84, 3.73], "O61": [0.97, 5.72, 5.89], "O62": [1.43, 8.18, 2.59], "O63": [10.82, 11.07, 6.74], "O64": [1.62, 10.93, 4.31], "O65": [6.15, 3.85, 2.23], "O66": [8.93, 6.74, 6.02], "O67": [0.88, 9.55, 8.85], "O68": [3.35, 6.85, 1.35], "O69": [7.35, 7.69, 8.48], "O70": [3.64, 5.91, 5.79], "O71": [7.95, 9.17, 10.67], "O72": [3.68, 9.83, 2.31], "Ti73": [6.67, 10.25, 0.93], "Ti74": [4.72, 7.19, 5.14], "Ti75": [4.5, 4.93, 2.55], "Ti76": [3.33, 4.97, 10.17], "Ti77": [9.33, 1.34, 7.91], "Ti78": [10.54, 7.0, 5.12], "Ti79": [0.19, 1.1, 2.45], "Ti80": [3.29, 0.39, 0.86], "Ti81": [7.06, 7.41, 10.6], "Ti82": [7.59, 5.26, 5.56], "Ti83": [10.26, 8.7, 2.05], "Ti84": [9.67, 3.01, 10.75], "Ti85": [2.47, 3.14, 3.86], "Ti86": [4.48, 9.92, 6.96], "Ti87": [1.69, 1.22, 5.97], "Ti88": [2.62, 5.83, 7.33], "Ti89": [1.63, 6.22, 1.99], "Ti90": [8.24, 2.57, 4.84], "Ti91": [4.11, 8.37, 0.59], "Ti92": [1.15, 9.03, 7.07], "Ti93": [7.24, 4.03, 9.18], "Ti94": [2.43, 9.41, 3.56], "Ti95": [5.74, 2.72, 0.76], "Ti96": [8.95, 6.79, 8.0], "Ti97": [1.48, 10.5, 10.35], "Ti98": [6.82, 10.24, 4.49], "Ti99": [10.8, 4.31, 6.84], "Ti100": [9.6, 9.2, 9.55], "Ti101": [10.9, 5.87, 10.48], "Ti102": [1.59, 2.42, 8.87], "Ti103": [5.2, 2.29, 5.07], "Ti104": [4.44, 1.93, 8.4], "Ti105": [7.01, 7.44, 2.92], "Ti106": [10.11, 10.49, 5.02], "Ti107": [7.96, 4.62, 2.05], "Bi108": [5.87, 6.61, 8.03]}}, "gap_in_hse06_ev": 4.23, "gap_in_r2scan_ev": 2.96, "levels": [{"charges": "+1/0", "above_valence_edge_in_hse06_ev": 2.07, "below_conduction_edge_in_hse06_ev": 2.16, "above_valence_edge_in_r2scan_ev": 1.32}, {"charges": "0/−1", "above_valence_edge_in_hse06_ev": 1.48, "below_conduction_edge_in_hse06_ev": 2.75, "above_valence_edge_in_r2scan_ev": 0.88}, {"charges": "−1/−2", "above_valence_edge_in_hse06_ev": 3.51, "below_conduction_edge_in_hse06_ev": 0.73, "above_valence_edge_in_r2scan_ev": 2.96, "notes_on_hse06": ["Here a carrier lies mainly on the film's atoms beyond the defect's first neighbours at charge −2, in a trap that the film has anyway or that the defect made."]}, {"charges": "+1/−1", "above_valence_edge_in_hse06_ev": 1.78, "below_conduction_edge_in_hse06_ev": 2.46, "above_valence_edge_in_r2scan_ev": 1.1}], "vertical_levels": [{"from_charge": "+1", "to_charge": "0", "above_valence_edge_in_hse06_ev": 3.19, "below_conduction_edge_in_hse06_ev": 1.05}, {"from_charge": "0", "to_charge": "+1", "above_valence_edge_in_hse06_ev": 0.97, "below_conduction_edge_in_hse06_ev": 3.26}, {"from_charge": "0", "to_charge": "−1", "above_valence_edge_in_hse06_ev": 2.47, "below_conduction_edge_in_hse06_ev": 1.77}, {"from_charge": "−1", "to_charge": "0", "above_valence_edge_in_hse06_ev": 0.63, "below_conduction_edge_in_hse06_ev": 3.6}], "u_by_charge_in_hse06_ev": {"0": -0.59}, "states_in_hse06": [{"charge": "+1", "unpaired_electrons": 0, "lowest_of_the_charges_tried_at_fermi_levels": "below 1.78 eV", "formation_energy_in_r2scan_ev": 6.17, "correction_included_in_hse06_ev": 0.19, "bonds_of_the_added_Bi": "O at 2.02, O at 2.02, O at 2.09, O at 2.13, O at 2.19, O at 2.21, O at 2.40 Å", "unpaired_electrons_tried_in_either_method": [0], "starts": {"HSE06": 1, "r²SCAN": 12}, "largest_force_ev_per_angstrom": 0.01, "relaxed_positions_of_atoms_that_moved_over_0.15_angstrom": {"Bi108": [5.77, 6.7, 8.11]}}, {"charge": "0", "unpaired_electrons": 1, "carriers": "on or beside the defect", "formation_energy_in_r2scan_ev": 7.49, "bonds_of_the_added_Bi": "O at 2.13, O at 2.14, O at 2.19, O at 2.23, O at 2.31, O at 2.37, O at 2.40 Å", "atoms_with_most_spin": [{"atom": "Bi108", "spin": 0.21}, {"atom": "O34", "spin": 0.18, "from_the_added_atom_angstrom": 2.1, "bonds": "Ti at 1.95, Ti at 1.96, Bi at 2.14 Å"}, {"atom": "O69", "spin": 0.13, "from_the_added_atom_angstrom": 2.1, "bonds": "Ti at 1.87, Bi at 2.13, Ti at 2.16 Å"}, {"atom": "O23", "spin": 0.13, "from_the_added_atom_angstrom": 2.2, "bonds": "Ti at 1.86, Ti at 1.95, Bi at 2.19 Å"}], "unpaired_electrons_tried_in_either_method": [1], "starts": {"HSE06": 2, "r²SCAN": 12}, "largest_force_ev_per_angstrom": 0.023, "relaxed_positions_of_atoms_that_moved_over_0.15_angstrom": {"O3": [6.81, 5.66, 9.87], "O8": [6.22, 8.49, 4.29], "O23": [6.22, 6.44, 5.91], "O24": [5.34, 10.89, 5.49], "O25": [3.38, 8.46, 4.57], "O31": [4.92, 8.41, 6.85], "O34": [4.0, 5.55, 8.57], "O46": [7.41, 5.04, 7.57], "O55": [9.91, 5.2, 8.24], "O69": [7.5, 7.74, 8.55], "O70": [3.68, 6.04, 5.95], "Ti76": [3.19, 4.87, 10.22], "Ti86": [4.48, 10.13, 6.88], "Bi108": [5.73, 6.69, 8.03]}}, {"charge": "−1", "unpaired_electrons": 0, "carriers": "on or beside the defect", "lowest_of_the_charges_tried_at_fermi_levels": "above 1.78 eV and below 3.51 eV", "formation_energy_in_r2scan_ev": 8.37, "correction_included_in_hse06_ev": -0.14, "bonds_of_the_added_Bi": "O at 2.24, O at 2.26, O at 2.28, O at 2.34, O at 2.40, O at 2.41, O at 2.47 Å", "unpaired_electrons_tried_in_either_method": [0, 2], "starts": {"HSE06": 2, "r²SCAN": 20}, "largest_force_ev_per_angstrom": 0.026, "relaxed_positions_of_atoms_that_moved_over_0.15_angstrom": {"O3": [6.95, 5.64, 9.82], "O6": [7.58, 3.49, 0.3], "O7": [5.33, 7.67, 10.1], "O8": [6.18, 8.54, 4.21], "O9": [2.67, 0.85, 9.95], "O17": [1.59, 4.96, 0.79], "O20": [5.11, 11.17, 8.25], "O23": [6.29, 6.5, 5.77], "O24": [5.34, 10.96, 5.41], "O25": [3.33, 8.42, 4.51], "O31": [4.97, 8.51, 6.72], "O32": [1.67, 5.99, 9.31], "O34": [3.92, 5.46, 8.65], "O36": [5.04, 2.67, 6.78], "O38": [9.56, 7.13, 9.95], "O39": [0.17, 6.88, 0.99], "O41": [6.68, 1.14, 0.47], "O46": [7.19, 4.84, 7.46], "O55": [9.72, 5.11, 8.23], "O57": [7.09, 10.41, 2.62], "O58": [10.88, 6.29, 3.72], "O59": [3.21, 3.14, 9.53], "O61": [0.91, 5.77, 6.09], "O68": [3.34, 6.9, 1.51], "O69": [7.58, 7.74, 8.57], "O70": [3.74, 6.09, 6.06], "Ti76": [3.16, 4.82, 10.21], "Ti86": [4.5, 10.2, 6.82], "Ti88": [2.47, 5.82, 7.46], "Ti93": [7.36, 4.04, 9.06], "Ti101": [10.86, 5.87, 10.69], "Ti104": [4.46, 2.06, 8.31], "Bi108": [5.69, 6.66, 7.96]}}, {"charge": "−2", "unpaired_electrons": 1, "carriers": "some trapped elsewhere in the film", "lowest_of_the_charges_tried_at_fermi_levels": "above 3.51 eV", "formation_energy_in_r2scan_ev": 11.33, "correction_included_in_hse06_ev": -0.22, "bonds_of_the_added_Bi": "O at 2.24, O at 2.26, O at 2.28, O at 2.35, O at 2.40, O at 2.40, O at 2.45 Å", "atoms_with_most_spin": [{"atom": "Ti87", "spin": 0.85, "from_the_added_atom_angstrom": 7.0, "bonds": "O at 2.03, O at 2.05, O at 2.09, O at 2.10, O at 2.12, O at 2.19, O at 2.21 Å"}], "unpaired_electrons_tried_in_either_method": [1], "starts": {"HSE06": 3, "r²SCAN": 19}, "largest_force_ev_per_angstrom": 0.043, "relaxed_positions_of_atoms_that_moved_over_0.15_angstrom": {"O3": [6.94, 5.64, 9.82], "O6": [7.58, 3.49, 0.3], "O7": [5.33, 7.67, 10.09], "O8": [6.18, 8.55, 4.21], "O9": [2.67, 0.85, 9.96], "O14": [2.21, 7.7, 7.42], "O17": [1.57, 4.95, 0.78], "O18": [1.24, 3.18, 5.19], "O20": [5.11, 11.17, 8.25], "O23": [6.29, 6.5, 5.77], "O24": [5.34, 10.93, 5.42], "O25": [3.32, 8.41, 4.51], "O31": [4.96, 8.5, 6.72], "O32": [1.66, 6.0, 9.32], "O34": [3.92, 5.47, 8.66], "O36": [5.1, 2.66, 6.77], "O38": [9.53, 7.13, 9.96], "O39": [0.15, 6.88, 0.98], "O41": [6.66, 1.15, 0.46], "O46": [7.21, 4.85, 7.46], "O55": [9.73, 5.12, 8.24], "O57": [7.06, 10.43, 2.61], "O58": [10.88, 6.29, 3.72], "O59": [3.21, 3.14, 9.56], "O61": [0.91, 5.79, 6.11], "O69": [7.57, 7.74, 8.57], "O70": [3.74, 6.09, 6.07], "Ti76": [3.15, 4.81, 10.22], "Ti86": [4.48, 10.19, 6.83], "Ti88": [2.47, 5.83, 7.47], "Ti93": [7.37, 4.03, 9.07], "Ti101": [10.85, 5.86, 10.68], "Ti104": [4.43, 2.05, 8.29], "Bi108": [5.69, 6.64, 7.96]}}]}